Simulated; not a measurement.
{"formula": "Na2Au3TlAs2", "space_group": "R-3m", "property": "orbital make-up of the electronic states", "method": {"name": "r²SCAN, with Löwdin's projections of the states", "program": "our DFT code", "known_error": "In our tests on 61 crystals, our DFT code and VASP agreed within 0.05 eV on a centre and 1 point on a share nine times in ten, but another choice of orbitals often changes a share by 10 to 60% of itself, and typically moves a centre by 0.1 eV, or by 0.3 for an early metal's d and 0.7 for a metal's p."}, "notes": ["Our DFT code projects the states on free atoms' orbitals, made orthogonal by Löwdin's method, and our own script averages over energy, so counts and shares are approximate.", "A shell's centre is the mean energy of the middle 80% of its filled states, over all its element's atoms, and its marks are the means around their 10% and 90% points. Its count includes its share of the bonds, so a formally empty shell has one too.", "Energies are from the Fermi level, and states are counted down to −12 eV, or −17 for Tl 6s, Tl 6p, As 4s and As 4p. A shell may have gaps between its marks, so its centre is a mean and needn't be a level. Weight in a distant band can pull a mark far out, and the centre too.", "Densities of states are of both spins, and are converged to about 5%, except beside narrow peaks and in dips. Those at the Fermi level are averaged over about 0.1 eV, so beside a steep edge they take in its tail.", "The rest of the states lies in shells that aren't named, such as most elements' outer s, or in no orbital, as between the atoms. Most metals' empty p shells aren't projected on, so their neighbours' counts and shares take in part of that weight.", "These states are calculated without spin–orbit coupling, which would split Au 5d and Tl 6p."], "caution": "The crystal's structure or ground state is in some doubt; see the notes after the results.", "structure": {"cell": {"a": 5.774, "c": 19.623}, "sites": [["Na", "6c", 0, 0, 0.4145], ["Au", "9d", 0.5, 0, 0.5], ["Tl", "3a", 0, 0, 0], ["As", "6c", 0, 0, 0.2636]], "relaxed_in": "r²SCAN", "starting_structure": "a calculated one, made by putting other elements into a structure from the Materials Project or the Crystallography Open Database and relaxing it with the learned potential PET-OMat"}, "values": {"filled_shells": {"Au 5d": {"electrons_per_atom": 9.7, "centre_eV": -4.28, "lower_mark_eV": -5.8, "upper_mark_eV": -2.6}, "Tl 6s": {"electrons_per_atom": 1.9, "centre_eV": -5.47, "lower_mark_eV": -6.7, "upper_mark_eV": -2.2}, "Tl 6p": {"electrons_per_atom": 1.2, "centre_eV": -2.97, "lower_mark_eV": null, "upper_mark_eV": -0.6}, "As 4s": {"electrons_per_atom": 1.7, "centre_eV": -10.55, "lower_mark_eV": -11.9, "upper_mark_eV": -4.8}, "As 4p": {"electrons_per_atom": 4.0, "centre_eV": -2.5, "lower_mark_eV": -5.9, "upper_mark_eV": -0.5}}, "states_at_the_fermi_level_per_eV_per_atom": 0.031, "mean_states_per_eV_per_atom_in_ranges_from_the_fermi_level": {"−1.5 to 0 eV": 0.42, "−0.3 to 0 eV": 0.12, "0 to 0.3 eV": 0.018, "0 to 1.5 eV": 0.16}, "shares_at_the_fermi_level_percent": {"As 4p": 38, "Au 5d": 34, "Tl 6p": 11, "the rest": 16}, "states_at_the_fermi_level_per_eV_per_atom_of_its_element": {"Au 5d": 0.028, "Tl 6s": 0.0, "Tl 6p": 0.027, "As 4s": 0.0, "As 4p": 0.047}}, "ground_state": {"method": "r²SCAN", "program": "our DFT code", "energy_above_hull_meV_per_atom": 7, "magnetic_order": "none"}, "notes_on_the_results": {"notes": ["Part of Tl 6p lies far down, among the s bands, which pull its lower mark down to −8.4 eV, so that isn't given as a value.", "Within 1.5 eV of the Fermi level the density of states, per eV and atom and averaged over about 0.1 eV, is highest (0.92) at −0.55 eV. It stays above half of that from −0.83 to −0.38 eV. Within 1.5 eV of the Fermi level it is lowest (0.016) at +0.10 eV.", "The remaining notes are on the crystal's structure and ground state.", "The ground state's bands, in r²SCAN, touch or overlap only slightly, and that functional can close a real gap."]}, "run_times": {"this_property": ["Our DFT code, r²SCAN single point with density of states (8 atoms, 8×8×8 k-mesh, 14×14×14 k-mesh for the density of states): 26 s on 16 vCPUs (Intel Xeon)."]}}